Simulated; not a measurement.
{"formula": "ZnCN2", "space_group": "R-3m", "property": "Seebeck coefficient against doping and temperature", "of": {"carriers": "holes"}, "method": {"name": "Boltzmann equation at a constant relaxation time, on r²SCAN's bands with spin–orbit coupling", "program": "The DFT code and BoltzTraP2 26.3.1", "known_error": "In our only tests with gaps over 1 eV in r²SCAN, on three oxides and TiCoSb, whose gaps reach 2.2 eV, it fell short of all 14 measured coefficients, typically by a third."}, "notes": ["BoltzTraP2 interpolated the bands from 494 k-points that symmetry leaves distinct, and misses further points near the edges by about 1 meV.", "Each mass is that of one parabolic band with as many holes and the same conductivity or Seebeck coefficient.", "The values without an axis are for grains of all orientations side by side.", "While one sign of carrier conducts, the coefficient depends on how the relaxation time changes with energy, and not on its length. The second set of values has scattering in proportion to the density of states, which in doped crystals missed measurements by more, nearly always falling short, and sometimes had the wrong sign.", "Doping only moves the Fermi level in the static crystal's bands, which is crude at 10²¹ per cm³. Phonon drag and polarons are left out, and whether the crystal can be so doped or so heated isn't calculated.", "The remaining notes are on the crystal's structure and ground state.", "The gap in r²SCAN is typically 20 to 30% too narrow, by our tests."], "caution": "Some of these results are doubtful; see the notes after them.", "values": {"net_doping_per_cm3": [1e+18, 1e+19, 1e+20, 1e+21], "seebeck_coefficient_microvolt_per_K": {"300 K": [733, 535, 337, 141], "600 K": [792, 593, 395, 197], "900 K": [825, 627, 428, 230]}, "seebeck_coefficient_with_scattering_by_density_of_states_microvolt_per_K": {"300 K": [725, 526, 329, 138], "600 K": [788, 590, 391, 194], "900 K": [821, 623, 424, 226]}, "seebeck_coefficient_by_axis_microvolt_per_K": {"a": {"300 K": [733, 534, 336, 140], "600 K": [791, 593, 394, 196], "900 K": [825, 626, 428, 230]}, "c": {"300 K": [734, 535, 337, 141], "600 K": [792, 594, 396, 198], "900 K": [826, 627, 429, 230]}}, "conductivity_over_relaxation_time_1e18_per_ohm_m_s": {"300 K": [0.033, 0.33, 3.3, 32], "600 K": [0.032, 0.32, 3.2, 31], "900 K": [0.031, 0.31, 3.1, 30]}, "conductivity_over_relaxation_time_by_axis_1e18_per_ohm_m_s": {"a": {"300 K": [0.026, 0.26, 2.6, 25], "600 K": [0.025, 0.25, 2.5, 25], "900 K": [0.024, 0.24, 2.4, 24]}, "c": {"300 K": [0.046, 0.46, 4.6, 46], "600 K": [0.045, 0.45, 4.5, 45], "900 K": [0.044, 0.44, 4.4, 44]}}, "fermi_level_below_the_valence_band_top_eV": {"300 K": [-0.16, -0.1, -0.04, 0.04], "600 K": [-0.37, -0.25, -0.13, 0.01], "900 K": [-0.59, -0.41, -0.23, -0.03]}, "conductivity_mass_in_electron_masses": {"300 K": [0.86, 0.86, 0.86, 0.87], "600 K": [0.89, 0.89, 0.89, 0.9], "900 K": [0.91, 0.91, 0.92, 0.92]}, "seebeck_mass_in_electron_masses": {"300 K": [6.4, 6.4, 6.3, 5.6], "600 K": [5.0, 5.0, 5.0, 4.7], "900 K": [4.3, 4.4, 4.3, 4.1]}, "highest_power_factor_over_relaxation_time_1e10_W_per_m_K2_s": {"300 K": 66, "600 K": 120, "900 K": 160}, "doping_at_that_power_factor_per_cm3": {"300 K": 7e+20, "600 K": 1e+21, "900 K": 1e+21}, "seebeck_coefficient_at_that_power_factor_microvolt_per_K": {"300 K": 169, "600 K": 197, "900 K": 230}, "gap_of_these_bands_eV": 2.53}, "structure": {"cell": {"a": 3.238, "c": 14.001}, "sites": [["Zn", "3a", 0, 0, 0], ["C", "3b", 0, 0, 0.5], ["N", "6c", 0, 0, 0.4125]], "relaxed_in": "r²SCAN", "starting_structure": "a calculated one from the Open Quantum Materials Database"}, "ground_state": {"method": "r²SCAN", "program": "dft", "energy_above_hull_meV_per_atom": 52, "magnetic_order": "none"}, "notes_on_the_results": {"notes": ["The bands have a gap of 2.53 eV, against a gap of 2.53 eV without spin–orbit coupling.", "Within 0.3 eV of their top, the valence bands have maxima at Γ (one valley) and at Γ (one valley, 0.02 eV lower).", "The highest power factor is sought among the dopings of 10¹⁷ to 10²¹ per cm³ that give the coefficient the carriers' own sign, and leave the Fermi level within 0.5 eV of the gap. At 600 and 900 K it is still rising at one of those limits.", "The remaining notes are on the crystal's structure and ground state.", "The crystal lies 52 meV per atom above another structure of this formula, a measured one (COD 2011885) in space group I-42d."]}, "run_times": {"this_property": ["r²SCAN+SOC single point with band energies, 2 runs (4 atoms, 196 k-points): 9 s (bands at 107 k-points) and 10 s (bands at 133 k-points) on 4 vCPUs (AMD EPYC).", "r²SCAN+SOC single point with band energies (4 atoms, 196 k-points, bands at 294 k-points): 7 s on 16 vCPUs (AMD EPYC).", "BoltzTraP2, band interpolation and Boltzmann transport (4 atoms, 3 bands, 494 irreducible k-points): 16 s on 4 vCPUs (AMD EPYC).", "BoltzTraP2, band interpolation and search for valleys (4 atoms, 3 bands, 494 irreducible k-points): 15 s on 4 vCPUs (AMD EPYC).", "Together these used 5.2 vCPU-minutes."]}}